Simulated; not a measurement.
{"about": "The threshold displacement energy is the least kinetic energy that one atom of a crystal has to be given for a defect to be left behind. It decides which ions and electrons damage the crystal in plasma etching, ion implantation and electron microscopy, and it depends strongly on the direction of the kick.", "case": "S, bonded to 3 W, in WS2 (2H structure), kicked in one direction (about 3° off [0 0 0 1], 47° from pointing at a bonded neighbour)", "series": ["Displacing S, bonded to 3 W, in WS2 (2H structure), as the kick's direction (indexed in hexagonal axes) changes", "Displacing an atom X, bonded to 3 A, in crystals AX2 of the 2H structure, with the kick's direction fixed (about 3° off [0 0 0 1], 47° from pointing at a bonded neighbour), as the crystal changes"], "method": "Born–Oppenheimer molecular dynamics in r²SCAN, in VASP (plane waves to 300 eV, the PAW files W_sv, S, the Γ point alone, no spin, and Gaussian smearing of 0.1 eV), in a cell of 150 atoms at the lattice constants of r²SCAN+rVV10. One atom of the relaxed crystal is given the kick, and our own velocity Verlet integrator moves the atoms on VASP's forces. Friction on the half of the atoms that lie farthest from the kick stands in for the rest of the crystal. A trajectory ends once every atom is back on a site of its own element, though not necessarily its first one, or once the damage has stopped changing. What is left is then relaxed, and counts as damage if an atom is still out of place and the cell lies over 0.5 eV above the perfect one. The kick is raised in strides of 20%, or more while no atom gets far, and the first stride that leaves damage is halved. Where an atom first went over 1.8 bonds and came back, at under two thirds of the threshold, the kicks 9.5% on either side are tried too. This is the bulk crystal, in which the next layer stops an atom that would leave a monolayer.", "limits": "The nuclei are classical and start at rest, with no thermal or zero-point motion, which would blur the threshold. The electrons stay in their lowest state without spin, so excited states and doping play no part. The cell as a whole is neutral, though a vacancy and an interstitial in it can take opposite charges. Damage counts as lasting if it's still there at the end, however small the barrier to its healing, so much of it may not survive at room temperature. A stronger kick doesn't always leave more damage, and a narrow window of damage can be missed between the kicks that were tried, or below them.", "tests_of_the_method": "The cell's size, the friction and the rules for ending a trajectory were tested without DFT, on 180 thresholds in eight classical models of Si, diamond, SiC, GaN, CdTe, quartz and MgO, against longer runs in cells of about 4,000 atoms with no friction, and with the damage relaxed in both. Of the thresholds for any damage, 60% were the same and 86% within 20%, but 8% differed by over a factor of 1.5, and those for a vacancy and an interstitial did about as well. In the same models a search in steps of 9.5% found a lower window of damage in a tenth of the cases, a median 30% lower. The PAW files' errors at short range are from two free atoms' energy in r²SCAN, in VASP at 400 eV, less that with all electrons, in PySCF. Of 24 relaxed vacancy–interstitial pairs that were drawn at random (in Al2O3, AlN, GaAs, Ge, MgO, Si3N4, SiC, SiGe, SiO2), and run for 0.5 ps at about 250 K, 24 lasted. ", "lab_check": "In crystals of this sort these thresholds haven't been checked against measurements. In oxides, the same method's least thresholds for O came out 60% and 72% under two measured ones.", "crystal_in_r²SCAN": {"name": "WS2 (2H structure)", "axes_in_which_directions_are_indexed_Å": {"a": [3.173, 0.0, 0.0], "b": [-1.587, 2.748, 0.0], "c": [0.0, 0.0, 12.453]}, "volume_per_atom_Å³": 18.1, "masses_Da": {"W": 183.84, "S": 32.06}, "shortest_distance_between_the_supercell's_images_Å": 15.0, "the_struck_atom's_bonds_Å": {"W": [2.41, 2.41, 2.41]}, "note": "The cell, and so its axes and volume, are r²SCAN+rVV10's.", "the_struck_atom's_Bader_charge": -0.68, "mean_Bader_charges": {"W": 1.37, "S": -0.68}}, "direction": {"name": "about 3° off [0 0 0 1], 47° from pointing at a bonded neighbour", "unit_vector": [0.036, -0.038, 0.999], "atoms_near_its_line": [{"element": "W", "ahead_Å": 1.49, "aside_Å": 1.89}, {"element": "W", "ahead_Å": 1.54, "aside_Å": 1.85}, {"element": "W", "ahead_Å": 1.65, "aside_Å": 1.75}, {"element": "S", "ahead_Å": 3.12, "aside_Å": 0.16}]}, "threshold_displacement_energy_in_r²SCAN": {"for_any_lasting_damage": {"eV": 34.2, "between_eV": [32.6, 35.7]}, "for_a_vacancy_and_an_interstitial": {"eV": 34.2, "between_eV": [32.6, 35.7]}, "about": "Each is the middle of the two kicks that it lies between. The second needs an empty site: one that is left over when as many sites as possible are each given an atom of their own, within 0.8 of their shortest bond, or 0.65 for an atom of another element that has a nearer site. The second is usually sought up to three times the first, or 153 eV. The first also counts switched bonds and swapped atoms, if they cost over 0.5 eV. Either counts damage among any of the crystal's elements, and not only the struck one."}, "kicks_tried_in_r²SCAN": [{"kick_eV": 6.91, "outcome": "no damage: the crystal healed", "farthest_move_of_the_struck_atom_Å": 0.81, "most_kinetic_energy_of_another_atom_eV": 0.7, "fs": 73, "steps": 25, "drift_in_energy_as_percent_of_the_kick": -0.2}, {"kick_eV": 11.9, "outcome": "no damage: the crystal healed", "farthest_move_of_the_struck_atom_Å": 1.07, "most_kinetic_energy_of_another_atom_eV": 1.8, "fs": 81, "steps": 32, "drift_in_energy_as_percent_of_the_kick": -0.4}, {"kick_eV": 20.6, "outcome": "no damage: the crystal healed", "farthest_move_of_the_struck_atom_Å": 2.04, "most_kinetic_energy_of_another_atom_eV": 5.4, "fs": 289, "steps": 91, "drift_in_energy_as_percent_of_the_kick": -0.2}, {"kick_eV": 24.8, "outcome": "no damage: the crystal healed", "farthest_move_of_the_struck_atom_Å": 3.26, "most_kinetic_energy_of_another_atom_eV": 6.6, "fs": 249, "steps": 91, "drift_in_energy_as_percent_of_the_kick": -0.5}, {"kick_eV": 29.7, "outcome": "no damage: the crystal healed", "farthest_move_of_the_struck_atom_Å": 3.63, "most_kinetic_energy_of_another_atom_eV": 12.1, "fs": 438, "steps": 179, "drift_in_energy_as_percent_of_the_kick": -0.3}, {"kick_eV": 32.6, "outcome": "no damage: the crystal healed", "farthest_move_of_the_struck_atom_Å": 3.74, "most_kinetic_energy_of_another_atom_eV": 15.4, "fs": 280, "steps": 130, "drift_in_energy_as_percent_of_the_kick": -0.9}, {"kick_eV": 35.7, "outcome": "damage (empty sites: 1 S; atoms between sites or sharing one: 1 S)", "farthest_move_of_the_struck_atom_Å": 4.73, "most_kinetic_energy_of_another_atom_eV": 18.9, "stored_energy_eV": 6.51, "fs": 1496, "steps": 429, "drift_in_energy_as_percent_of_the_kick": -4.2}], "course_of_the_weakest_damaging_kick_in_r²SCAN": {"kick_eV": 35.7, "columns": ["fs", "the struck atom's distance from its site, Å", "its kinetic energy, eV", "the cell's potential energy, eV"], "rows": [[3.88, 0.56, 32.35, 3.33], [5.51, 0.78, 28.98, 6.67], [8.17, 1.11, 22.63, 12.78], [12.33, 1.55, 14.36, 19.52], [18.34, 1.96, 2.9, 18.84], [26.39, 2.21, 2.0, 9.52], [38.94, 2.76, 3.89, 14.26], [59.87, 3.58, 1.09, 20.04], [87.72, 3.65, 1.06, 24.75], [132.47, 2.45, 3.45, 22.97], [196.49, 3.01, 5.21, 21.59], [296.44, 4.7, 0.44, 22.65], [442.26, 0.8, 4.06, 19.66], [664.46, 0.36, 1.32, 16.85], [996.8, 0.58, 0.2, 14.87], [1490.34, 0.4, 0.26, 12.15]], "highest_potential_energy": {"eV": 29.48, "as_percent_of_the_kick": 83, "fs": 153.7, "the_struck_atom's_distance_from_its_site_Å": 2.06}, "most_kinetic_energy_of_another_atom": {"element": "S", "eV": 18.91, "fs": 25.3}, "closest_approaches_Å": {"S–S": 1.48, "S–W": 1.7, "W–W": 2.13}, "error_of_the_PAW_files_for_two_free_atoms_that_close_as_percent_of_the_kick": {"S–S": -1.1, "S–W": -0.3, "W–W": 0.4}}, "what_it_leaves_in_r²SCAN": {"kick_eV": 35.7, "the_struck_atom_ends": "on its own site, 0.2 Å from its start", "empty_sites": [{"element": "S", "from_the_struck_atom's_site_Å": 3.12}], "atoms_out_of_place": 1, "those_atoms": [{"atom": "another S (number 5)", "moved_Å": 4.1, "nearest_site": "S", "from_that_site_Å": 1.37, "from_the_nearest_empty_site_or_its_periodic_image_Å": 4.1, "neighbours_Å": [["S", 1.86]]}], "atoms_that_took_a_like_atom's_site": 0, "stored_energy_eV": 6.51, "stored_as_percent_of_the_kick": 18}, "energies_by_method": {"about": "Single points in VASP, without spin, on the r²SCAN structures from the kick of 35.7 eV, each less the perfect cell's energy in the same method. They show how far the methods agree on the energies behind the threshold, and aren't thresholds themselves.", "potential_energy_of_its_highest_frame": {"r²SCAN": {"eV": 29.48}, "PBEsol": {"eV": 27.83, "percent_over_r²SCAN": -5.6}, "RPBE": {"eV": 29.01, "percent_over_r²SCAN": -1.6}, "HSE06": {"eV": 29.85, "percent_over_r²SCAN": 1.2}, "with_other_settings": {"r²SCAN on four k-points": {"eV": 29.38, "percent_over_r²SCAN": -0.3}, "r²SCAN at 500 eV, with the PAW files W_sv_GW, S_h": {"eV": 29.5, "percent_over_r²SCAN": 0.1}}, "the_methods_agree_on_its_sign": true}, "energy_stored_in_the_relaxed_damage": {"r²SCAN": {"eV": 6.51}, "PBEsol": {"eV": 6.06, "percent_over_r²SCAN": -6.8}, "RPBE": {"eV": 6.38, "percent_over_r²SCAN": -2.0}, "HSE06": {"eV": 6.57, "percent_over_r²SCAN": 1.0}, "with_other_settings": {"r²SCAN on four k-points": {"eV": 6.51, "percent_over_r²SCAN": 0.0}, "r²SCAN at 500 eV, with the PAW files W_sv_GW, S_h": {"eV": 6.5, "percent_over_r²SCAN": -0.2}}, "the_methods_agree_on_its_sign": true}, "spin": "In r²SCAN, a start from parallel moments on the atoms around the damage finds no lower state with spin."}, "projectiles_from_r²SCAN's_threshold_for_any_damage": {"about": "The least energy with which each could hand a free atom of this element 34.2 eV, in one head-on collision. These aren't a real ion's thresholds: it loses energy on its way in and pushes on several atoms at once, but in a compound can hand on more by way of another element's atom.", "ions_eV": {"H": 289.0, "He": 86.7, "B": 45.3, "F": 36.6, "Ar": 34.6, "As": 40.7, "Xe": 54.2}, "electron_keV": 368.0}, "doubts": ["Some of these results are doubtful; see the notes after them."], "structures": {"about": "Lengths are in Å, positions are Cartesian, and atoms are counted from 0.", "primitive_cell": {"symbols": ["W", "W", "S", "S", "S", "S"], "cell": [[3.1731, 0.0, 0.0], [-1.5865, 2.748, 0.0], [0.0, 0.0, 12.4532]], "positions": [[0.0, 1.832, 3.1133], [1.5865, 0.916, 9.3399], [0.0, 1.832, 7.7764], [1.5865, 0.916, 4.6768], [1.5865, 0.916, 1.5498], [0.0, 1.832, 10.9034]]}, "struck_atom_of_the_primitive_cell": 2, "supercell_in_primitive_vectors": [[3, 2, -1], [2, 3, 1], [5, 0, 0]], "struck_atom_of_the_supercell": {"number": 2, "starts_at": [0.0, 1.832, 7.779]}, "supercell_after_the_kick_of_35.7_eV": {"symbols": ["W", "W", "S", "S", "S", "S", "W", "W", "S", "S", "S", "S", "W", "W", "S", "S", "S", "S", "W", "W", "S", "S", "S", "S", "W", "W", "S", "S", "S", "S", "W", "W", "S", "S", "S", "S", "W", "W", "S", "S", "S", "S", "W", "W", "S", "S", "S", "S", "W", "W", "S", "S", "S", "S", "W", "W", "S", "S", "S", "S", "W", "W", "S", "S", "S", "S", "W", "W", "S", "S", "S", "S", "W", "W", "S", "S", "S", "S", "W", "W", "S", "S", "S", "S", "W", "W", "S", "S", "S", "S", "W", "W", "S", "S", "S", "S", "W", "W", "S", "S", "S", "S", "W", "W", "S", "S", "S", "S", "W", "W", "S", "S", "S", "S", "W", "W", "S", "S", "S", "S", "W", "W", "S", "S", "S", "S", "W", "W", "S", "S", "S", "S", "W", "W", "S", "S", "S", "S", "W", "W", "S", "S", "S", "S", "W", "W", "S", "S", "S", "S"], "cell": [[6.3462, 5.4959, -12.4532], [1.5865, 8.2439, 12.4532], [15.8654, 0.0, 0.0]], "positions": [[0.0, 1.83, 3.11], [1.52, 0.95, 9.22], [0.04, 1.81, 7.57], [1.59, 0.91, 4.67], [1.59, 0.92, 1.55], [-3.22, 3.68, 12.64], [3.17, 1.83, 3.12], [4.75, 0.91, 9.33], [3.18, 1.8, 7.73], [4.76, 0.92, 4.68], [4.76, 0.92, 1.56], [3.08, 1.83, 10.84], [1.58, 4.58, 3.18], [3.15, 3.64, 9.28], [1.61, 4.58, 7.69], [3.17, 3.63, 4.71], [3.18, 3.7, 1.6], [1.52, 4.48, 10.81], [6.34, 1.83, 3.12], [7.94, 0.92, 9.31], [6.33, 1.82, 7.76], [7.92, 0.95, 4.7], [7.93, 0.89, 1.58], [6.35, 1.83, 10.88], [4.77, 4.58, 3.18], [6.34, 3.66, 9.31], [4.76, 4.58, 7.76], [6.37, 3.64, 4.7], [6.33, 3.68, 1.58], [4.74, 4.55, 10.87], [3.17, 7.25, 3.37], [4.75, 6.4, 9.33], [3.18, 7.33, 7.78], [4.82, 6.35, 4.82], [4.72, 6.46, 1.69], [3.16, 7.3, 10.89], [9.51, 1.84, 3.13], [11.12, 0.9, 9.23], [9.5, 1.8, 7.69], [11.1, 0.96, 4.71], [11.1, 0.87, 1.59], [9.57, 1.85, 10.82], [7.93, 4.58, 3.13], [9.51, 3.65, 9.21], [7.89, 4.59, 7.71], [9.53, 3.67, 4.67], [9.51, 3.66, 1.55], [7.96, 4.56, 10.83], [6.34, 7.33, 3.22], [7.93, 6.41, 9.29], [6.33, 7.34, 7.77], [7.97, 6.39, 4.71], [7.89, 6.44, 1.6], [6.36, 7.32, 10.88], [4.82, 10.11, 3.36], [6.35, 9.16, 9.33], [4.76, 10.07, 7.78], [6.43, 9.14, 4.82], [6.29, 9.17, 1.69], [4.77, 10.1, 10.89], [12.69, 1.83, 3.12], [14.36, 0.93, 9.14], [12.71, 1.78, 7.61], [14.29, 0.94, 4.69], [14.27, 0.9, 1.57], [12.8, 1.81, 10.67], [11.1, 4.58, 3.1], [12.72, 3.64, 9.14], [11.09, 4.59, 7.63], [12.68, 3.67, 4.67], [12.7, 3.66, 1.55], [11.09, 4.59, 10.68], [9.52, 7.33, 3.13], [11.11, 6.43, 9.21], [9.49, 7.36, 7.71], [11.1, 6.4, 4.67], [11.1, 6.42, 1.55], [9.54, 7.31, 10.83], [7.94, 10.07, 3.18], [9.52, 9.17, 9.31], [7.93, 10.08, 7.76], [9.55, 9.15, 4.7], [9.5, 9.17, 1.57], [7.94, 10.1, 10.87], [6.34, 12.83, 3.17], [7.94, 11.93, 9.28], [6.35, 12.8, 7.69], [7.96, 11.92, 4.71], [7.91, 11.89, 1.59], [6.4, 12.93, 10.81], [14.28, 4.58, 3.12], [15.89, 3.58, 9.15], [14.33, 4.59, 7.61], [15.84, 3.64, 4.69], [15.88, 3.68, 1.57], [14.35, 4.5, 10.68], [12.69, 7.33, 3.13], [14.29, 6.4, 9.23], [12.71, 7.36, 7.69], [14.24, 6.39, 4.71], [14.32, 6.44, 1.6], [12.69, 7.28, 10.81], [11.1, 10.08, 3.12], [12.69, 9.16, 9.31], [11.11, 10.1, 7.76], [12.66, 9.15, 4.7], [12.71, 9.17, 1.58], [11.1, 10.07, 10.88], [9.52, 12.82, 3.12], [11.1, 11.92, 9.33], [9.55, 12.83, 7.73], [11.1, 11.91, 4.68], [11.11, 11.91, 1.56], [9.47, 12.91, 10.84], [15.86, 7.33, 3.22], [17.44, 6.39, 9.3], [15.9, 7.35, 7.74], [17.39, 6.35, 4.82], [17.49, 6.45, 1.69], [15.84, 7.29, 10.85], [14.27, 10.07, 3.18], [15.87, 9.15, 9.33], [14.29, 10.09, 7.78], [15.77, 9.14, 4.82], [15.92, 9.18, 1.69], [14.27, 10.06, 10.89], [12.69, 12.83, 3.12], [14.28, 11.91, 9.35], [12.7, 12.82, 7.78], [14.25, 11.92, 4.72], [14.3, 11.89, 1.6], [12.68, 12.83, 10.9], [17.38, 10.12, 3.37], [19.04, 9.15, 9.34], [17.46, 10.07, 7.79], [19.04, 9.16, 4.9], [19.03, 9.16, 2.04], [17.45, 10.07, 10.9], [15.86, 12.83, 3.18], [17.46, 11.91, 9.33], [15.86, 12.81, 7.78], [17.43, 12.0, 4.83], [17.46, 11.85, 1.69], [15.88, 12.84, 10.89], [19.04, 12.82, 3.22], [20.64, 11.92, 9.3], [19.03, 12.78, 7.74], [20.65, 12.0, 4.82], [20.61, 11.85, 1.69], [19.06, 12.86, 10.86]]}}, "notes_on_the_results": {"doubts": ["At 35.7 eV the total energy drifted by -1.5 eV, or 4% of the kick."]}, "run_times": ["r²SCAN+rVV10 relaxation of the crystal's own cell in VASP (6 atoms): 355 s on 16 vCPUs (AMD EPYC).", "r²SCAN relaxation in VASP (150 atoms): 372 s on 32 vCPUs (AMD EPYC).", "a leg of a r²SCAN trajectory in VASP, 10 runs (150 atoms): 1,448 to 7,278 s each on 32 vCPUs (AMD EPYC, Intel Xeon).", "r²SCAN relaxation after a trajectory, in VASP (150 atoms): 911 s on 32 vCPUs (AMD EPYC).", "single points in VASP (r²SCAN, PBEsol, RPBE), 3 runs (150 atoms): 220 to 323 s each on 32 vCPUs (AMD EPYC).", "single point in VASP (r²SCAN), 7 runs (150 atoms): 216 to 1,299 s each on 32 vCPUs (AMD EPYC, Intel Xeon).", "single points in VASP (r²SCAN, HSE06), 3 runs (150 atoms): 2,760 to 3,793 s each on 32 vCPUs (AMD EPYC).", "r²SCAN single point in VASP, with Bader's charges by critic2 (150 atoms): 208 s on 32 vCPUs (Intel Xeon)."]}